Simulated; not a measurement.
{"formula": "Ba2CrZrO6", "space_group": "I4/mmm", "property": "Bader charges", "method": {"name": "r²SCAN+U (U = 1 eV on Cr), with Bader's analysis of the density", "program": "our DFT code", "known_error": "In our tests on over 100 crystals, our DFT code's and VASP's mean charges of an element differed by 0.01 e in the median, and by about 0.3 e at most, in perchlorates, where our DFT code's match a calculation with all the electrons."}, "notes": ["A Bader charge is not an oxidation state: in a salt it's usually smaller, and in an alloy it also counts how the atoms share the space.", "Our own script averages the atoms' charges, and gives any maximum of the density on a bond between two like atoms of a non-metal or metalloid to those atoms.", "The remaining notes are on the crystal's structure and ground state.", "r²SCAN+U can choose the wrong magnetic order, or give one to a crystal that really has none.", "With a U, an order of the d orbitals can distort a crystal far more than it really does."], "caution": "The crystal's structure or ground state is in some doubt; see the notes after the results.", "structure": {"cell": {"a": 5.701, "c": 8.201}, "sites": [["Ba", "4d", 0, 0.5, 0.25], ["Cr", "2a", 0, 0, 0], ["Zr", "2b", 0, 0, 0.5], ["O", "4e", 0, 0, 0.2454], ["O", "8h", 0.2379, 0.2379, 0]], "relaxed_in": "r²SCAN+U (U = 1 eV on Cr)", "starting_structure": "a calculated one from the Alexandria database"}, "values": {"mean_charges_e": {"Ba": 1.57, "Cr": 2.1, "Zr": 2.59, "O": -1.31}, "mean_basin_volumes_Å3": {"Ba": 20.9, "Cr": 6.9, "Zr": 9.9, "O": 12.5}}, "ground_state": {"method": "r²SCAN+U", "program": "our DFT code", "energy_above_hull_meV_per_atom": 46, "magnetic_order": "antiferromagnetic"}, "notes_on_the_results": {"notes": ["The remaining notes are on the crystal's structure and ground state.", "The crystal's structure is within 0.1 Å of space group Fm-3m.", "The crystal's relaxation began in space group Fm-3m with 10 atoms in the primitive cell, and didn't keep that symmetry.", "The pattern of the opposed spins is in doubt, since the order that was lowest in rougher runs seems to lack a change of structure by which the ground state gained.", "Against the structure on which the magnetic orders were first compared, the lowest one's relaxation strains the crystal by up to 1.2% and shifts atoms by up to 0.04 Å.", "In our tests on oxides of tetravalent or pentavalent Cr, so narrow a gap in r²SCAN with a U was typically a quarter of HSE06's. So it may be several times too narrow, though the only one that we could set against measurement was too wide."]}, "run_times": {"this_property": ["Our DFT code, r²SCAN+U single point with Bader charges (20 atoms, 200 k-points, spin-polarised): 26 s on 16 vCPUs (AMD EPYC)."]}}